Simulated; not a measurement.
{"reaction": "[Ni(H₂O)₆]²⁺ + C₅H₁₀NO₂S⁻ ⇌ [Ni(C₅H₁₀NO₂S)(H₂O)₃]⁺ + 3 H₂O", "what": "Binding of C₅H₁₀NO₂S⁻, to give Ni(II) with 1 × L-methioninate, at a net charge of +1", "ligand": {"name": "L-methioninate", "as_a_neutral_molecule": "C₅H₁₁NO₂S", "SMILES_without_its_movable_protons,_and_with_its_donors_numbered": "[NH2:1][C@@H](CC[S:4]C)C([O-:2])=[O:3]"}, "about": "An equilibrium in water at 25 °C and infinite dilution, of the sort that decides what wet etches, cleans and polishes dissolve and keep in solution. A complex here has one central atom, and is given in its lowest form found, with whatever number of bound waters that has. Ions and ligands are crossed to fill series, so many of these species would really precipitate, polymerise or react further, or form too slowly to be seen, and none of that is considered.", "series": ["Binding of C₅H₁₀NO₂S⁻, to give M(II) with 1 × L-methioninate, at a net charge of +1", "Binding of L, with a charge of −1, to give Ni(II) with 1 × L, at a net charge of +1", "Binding of C₅H₁₀NO₂S⁻, to give Ni(II) with n × L-methioninate, at a net charge of +2 − n"], "method": {"solvent": "There are two models of the water, both inside a continuum. The fuller one gives each solute 12 explicit outer waters, beyond any that are bound to its centre. The other has no outer waters. The continuum has no hydrogen bonds, and hydrates small or highly charged ions too weakly, so without outer waters a reaction that neutralises charge is often too favourable by many powers of ten.", "structures": "The learned potential OrbMol-v2, with a cheap continuum and corrections from DFT, searched the number of bound waters, the donors, the protons' places, the shape and the conformation. The lowest forms were then relaxed in B3LYP-D4 by PySCF, in C-PCM water with SMD's radii, with def2-SVP on H to F, def2-TZVP on heavier atoms (less the main groups' f functions), and diffuse functions on N, chalcogens and halogens. They were ranked by their free energy in ωB97M-V, the main method, less 8 kJ/mol for each bound water, which is our estimate of its gain from outer waters. The lowest was given outer waters, as were any close second and any likely form with one or two more bound waters, which may last only among outer ones. The lowest of those was then taken, by that method and the potential's vibrations, or by DFT's own where those were in doubt. It's used in every method. The model with no outer waters uses the form from which that cluster was begun, which needn't be its own lowest. Except under its clusters, a species is described below as it is with no outer waters.", "outer_waters": "The learned potential searched about 250 arrangements of the outer waters on that form, and B3LYP-D4 relaxed the whole of the likeliest cluster in which the solute keeps its protons and ligands. Its vibrations are from one-sided differences of DFT's forces, less the potential's estimate of their anharmonic error. A solute X has the chemical potential of X(H₂O)₁₂, less that of (H₂O)₁₂ at a twelfth of the liquid's concentration. One minimum so stands for the liquid's many arrangements. Bound waters may come off as it relaxes, which leaves more than 12 outer ones, and those further ones are subtracted at water's own chemical potential. The solute's conformation isn't searched again among the waters, so it may keep an inner hydrogen bond that they would really open. A free ligand, or an ion with only water's ligands, usually has the mean of two or three independent searches. Any CCSD(T) value with outer waters is ωB97M-V's, plus what CCSD(T) changes in the reaction without them, in which each proton is for this counted as H₃O⁺ less H₂O. There is none if a species has another form among the waters.", "free_energies": "All methods share the terms for nuclear motion: a rigid rotor with B3LYP-D4's unscaled harmonic vibrations, from differences of its forces, with Grimme's free-rotor entropy for modes under about 100 cm⁻¹. Small imaginary wavenumbers, which waters' nearly free turns often give, count as real. The terms include the spin's multiplicity and the symmetry number, which for a complex and its clusters is that of its donors on the nearest ideal polyhedron, halved if it's chiral and its ligand isn't. A linear complex has the whole molecule's, if that is larger. Other forms, conformers and orbital degeneracy aren't counted. Solutes are at 1 mol/L, and water is the pure liquid.", "energies": "Final energies are single points by PySCF, in the def2-TZVPD basis with density fitting, in SMD's continuum of water at 25 °C, with SMD18's radii for Br and I and at least 2 Å for each metal. Elements past Kr have def2's scalar-relativistic core potentials, and there is no other relativity, no spin–orbit coupling and no counterpoise correction. The second continuum is C-PCM, with 1.2 times the van der Waals radii (1.32 Å for H, and at least 2.4 Å for metals) and no surface tensions. The values in a vacuum are on the same structures. There most ions with two or more negative charges don't bind their last electrons, which only the basis holds in. Open shells are unrestricted. Several fillings of the centre's open shell were tried where its levels lie close. ", "water": "With outer waters, a water molecule's chemical potential is the step from (H₂O)₁₂ to (H₂O)₁₃, by the means of about 16 searches of each. Without them, it's that of one molecule in the continuum, at 55.34 mol/L.", "properties": "Charges, spins and Wiberg's bond orders are of ωB97M-V's orbitals in SMD, in intrinsic atomic orbitals that are built on the free atoms' Hartree–Fock orbitals. The frontier levels are that calculation's too, where the lowest empty one is often a diffuse state, and the dipole is about the centre of mass.", "tests": "Of 464 species that were searched again with twice the starts, 13 came out over 14 kJ/mol lower with outer waters, which is 2.5 powers of ten in a constant, and 13 as much higher. The largest fall was 25 kJ/mol. Of 925 searches of outer waters on ions that had several, 1 ended over 25 kJ/mol above their middle one, or the lower of two. Such a stray is left out, but wouldn't be noticed in a complex with a ligand, which nearly always has only one. In 189 reactions with no outer waters, ωB97M-V/def2-QZVPPD was 2.9 kJ/mol from the main method on average (4.2% of their free energies' mean size). In 189 reactions with no outer waters, ωB97M-V by Psi4 was 0.9 kJ/mol from the main method on average (1.3% of their free energies' mean size).", "runs": "The runs below include those on rival forms, whose warnings needn't apply to the forms that are used."}, "results": [{"model": "with 12 outer waters", "equation": "[Ni(H₂O)₆]²⁺ + C₅H₁₀NO₂S⁻ ⇌ [Ni(C₅H₁₀NO₂S)(H₂O)₃]⁺ + 3 H₂O", "known_error": "Against 553 binding constants that were measured, or follow from measured constants, ωB97M-V's values with 12 outer waters were 2.5 powers of ten off on average (50% of their mean size), with a mean error of +1.8. The other methods' average misses were: PBE0-D3(BJ) 3.3, r²SCAN-D4 2.9, CCSD(T) 2.5 (on 131). Between like-charged cases that differ only in the ion or the ligand, the 2741 changes were off by 67% of their measured mean size, and 92% of the 1754 of a power of ten or more had the right sign. Within one oxidation state, the 2708 changes were off by 67% of their measured mean size, and 92% of the 1736 of a power of ten or more had the right sign. The check of ωB97M-V, whose marks were 2 powers of ten, 50% and 85%, was missed. For the 172 with a ligand that we class, like this one, as binding by two donors, the mean error was +2.3, with a standard deviation of 1.8. For the 137 with this case's charges, the mean error was +1.3, with a standard deviation of 2.0. For the 43 with this ion, the mean error was +3.4, with a standard deviation of 2.5. For the 4 with this ligand, the mean error was +4.0.", "scatter": "Independent searches of one solute's outer waters scatter by about 6 kJ/mol, which here is a standard deviation of about 1.3 in the value.", "log₁₀ K of binding": {"ωB97M-V": 9.6, "PBE0-D3(BJ)": 12.5, "r²SCAN-D4": 11.2}, "agreement": "The 3 methods agree in sign, and span 2.9, or 30% of ωB97M-V's value. They share the structures and the model of the water, whose errors aren't in that spread."}, {"model": "with no outer waters", "equation": "[Ni(H₂O)₆]²⁺ + C₅H₁₀NO₂S⁻ ⇌ [Ni(C₅H₁₀NO₂S)(H₂O)₃]⁺ + 3 H₂O", "known_error": "Against 553 binding constants that were measured, or follow from measured constants, ωB97M-V's values with no outer waters were 9.3 powers of ten off on average (185% of their mean size), with a mean error of +9.3. The other methods' average misses were: PBE0-D3(BJ) 10.0, r²SCAN-D4 10.1, LC-ωPBE-D3(BJ) 10.4, CCSD(T) 9.1 (on 188). Between like-charged cases that differ only in the ion or the ligand, the 2741 changes were off by 121% of their measured mean size, and 93% of the 1754 of a power of ten or more had the right sign. Within one oxidation state, the 2708 changes were off by 120% of their measured mean size, and 93% of the 1736 of a power of ten or more had the right sign. The check of ωB97M-V, whose marks were 2 powers of ten, 50% and 85%, was missed. For the 172 with a ligand that we class, like this one, as binding by two donors, the mean error was +9.8, with a standard deviation of 4.6. For the 137 with this case's charges, the mean error was +7.7, with a standard deviation of 4.2. For the 43 with this ion, the mean error was +9.3, with a standard deviation of 5.4. For the 4 with this ligand, the mean error was +11.3.", "log₁₀ K of binding": {"ωB97M-V": 17.8, "PBE0-D3(BJ)": 19.7, "r²SCAN-D4": 19.5, "LC-ωPBE-D3(BJ)": 21.9}, "agreement": "The 4 methods agree in sign, and span 4.1, or 23% of ωB97M-V's value. They share the structures and the model of the water, whose errors aren't in that spread.", "in_another_continuum": {"ωB97M-V in C-PCM": 21.7}}], "free_energy's_parts_kJ_per_mol": {"ωB97M-V energy in a vacuum": -818.9, "ωB97M-V SMD solvation": 746.5, "B3LYP-D4 nuclear motion, with spin and symmetry": -29.4, "total with no outer waters": -101.8, "ωB97M-V change to the model with outer waters": 46.9, "total with 12 outer waters": -55.0}, "species": [{"species": "[Ni(H₂O)₆]²⁺", "spin": "triplet", "spins_tried": ["triplet"], "ωB97M-V_⟨S²⟩": 2.003, "coordination_number": 6, "shape": "octahedral", "bonds_to_the_centre": [{"donor": "H₂O", "B3LYP-D4_lengths_Å": [2.083, 2.084, 2.085, 2.086, 2.086, 2.088], "ωB97M-V_bond_orders": [0.17, 0.17, 0.17, 0.17, 0.17, 0.16]}], "ωB97M-V_charges_e": {"Ni": 1.42, "H₂O, on average": 0.1}, "ωB97M-V_spin_on_the_centre": 1.78, "most_positive_proton": {"on": "O", "ωB97M-V_charge_e": 0.436, "B3LYP-D4_bond_length_Å": 0.972}, "ωB97M-V_levels_eV": {"highest filled": -11.33, "lowest empty": 0.349}, "ωB97M-V_dipole_D": 3.65, "ωB97M-V_SMD_solvation_energy_kJ_per_mol": -916.6, "B3LYP-D4_zero_point_energy_kJ_per_mol": 390.5, "B3LYP-D4_symmetric_stretch_of_the_bonds_to_the_centre_cm⁻¹": 361, "symmetry_number": 24, "searched": {"relaxations by the learned potential": 264, "constitutions ranked by DFT": 7, "forms that DFT began to relax": 5}, "its_clusters_with_outer_waters": [{"hydrogen_bonds_given_to_the_outer_waters": 12, "hydrogen_bonds_taken_from_them": 6, "ωB97M-V_charge_on_them_e": 0.51, "B3LYP-D4_bonds_to_the_centre_Å": {"H₂O": [2.1, 2.103, 2.104, 2.112, 2.113, 2.114]}, "ωB97M-V_chemical_potential_less_that_with_no_outer_waters_kJ_per_mol": -19.2}, {"hydrogen_bonds_given_to_the_outer_waters": 12, "hydrogen_bonds_taken_from_them": 5, "ωB97M-V_charge_on_them_e": 0.55, "B3LYP-D4_bonds_to_the_centre_Å": {"H₂O": [2.098, 2.099, 2.101, 2.102, 2.119, 2.124]}, "ωB97M-V_chemical_potential_less_that_with_no_outer_waters_kJ_per_mol": -19.9}, {"hydrogen_bonds_given_to_the_outer_waters": 12, "hydrogen_bonds_taken_from_them": 5, "ωB97M-V_charge_on_them_e": 0.56, "B3LYP-D4_bonds_to_the_centre_Å": {"H₂O": [2.079, 2.094, 2.108, 2.108, 2.121, 2.14]}, "ωB97M-V_chemical_potential_less_that_with_no_outer_waters_kJ_per_mol": -19.3}]}, {"species": "C₅H₁₀NO₂S⁻", "spin": "singlet", "most_positive_proton": {"on": "N", "ωB97M-V_charge_e": 0.291, "B3LYP-D4_bond_length_Å": 1.022}, "ωB97M-V_most_negative_donor's_charge_e": -0.79, "ωB97M-V_levels_eV": {"highest filled": -8.409, "lowest empty": 1.007}, "ωB97M-V_dipole_D": 12.91, "ωB97M-V_SMD_solvation_energy_kJ_per_mol": -296.2, "B3LYP-D4_zero_point_energy_kJ_per_mol": 399.1, "symmetry_number": 1, "searched": {"relaxations by the learned potential": 220, "constitutions ranked by DFT": 1, "forms that DFT began to relax": 5}, "its_clusters_with_outer_waters": [{"hydrogen_bonds_given_to_the_outer_waters": 0, "hydrogen_bonds_taken_from_them": 6, "ωB97M-V_charge_on_them_e": -0.46, "ωB97M-V_chemical_potential_less_that_with_no_outer_waters_kJ_per_mol": -16.5}, {"hydrogen_bonds_given_to_the_outer_waters": 0, "hydrogen_bonds_taken_from_them": 7, "ωB97M-V_charge_on_them_e": -0.49, "ωB97M-V_chemical_potential_less_that_with_no_outer_waters_kJ_per_mol": -12.9}, {"hydrogen_bonds_given_to_the_outer_waters": 0, "hydrogen_bonds_taken_from_them": 7, "ωB97M-V_charge_on_them_e": -0.49, "ωB97M-V_chemical_potential_less_that_with_no_outer_waters_kJ_per_mol": -20.0}]}, {"species": "[Ni(C₅H₁₀NO₂S)(H₂O)₃]⁺", "spin": "triplet", "spins_tried": ["triplet", "singlet"], "ωB97M-V_⟨S²⟩": 2.004, "coordination_number": 6, "shape": "octahedral", "opposite_each_other": ["H₂O and amine N of C₅H₁₀NO₂S", "H₂O and carboxyl O of C₅H₁₀NO₂S", "H₂O and thioether S of C₅H₁₀NO₂S"], "bonds_to_the_centre": [{"donor": "carboxyl O of C₅H₁₀NO₂S", "B3LYP-D4_lengths_Å": [2.05], "ωB97M-V_bond_orders": [0.2]}, {"donor": "amine N of C₅H₁₀NO₂S", "B3LYP-D4_lengths_Å": [2.06], "ωB97M-V_bond_orders": [0.24]}, {"donor": "thioether S of C₅H₁₀NO₂S", "B3LYP-D4_lengths_Å": [2.448], "ωB97M-V_bond_orders": [0.26]}, {"donor": "H₂O", "B3LYP-D4_lengths_Å": [2.115, 2.124, 2.15], "ωB97M-V_bond_orders": [0.15, 0.14, 0.13]}], "ωB97M-V_charges_e": {"Ni": 1.31, "C₅H₁₀NO₂S": -0.56, "H₂O, on average": 0.09}, "ωB97M-V_spin_on_the_centre": 1.72, "most_positive_proton": {"on": "O", "ωB97M-V_charge_e": 0.433, "B3LYP-D4_bond_length_Å": 0.971}, "ωB97M-V_levels_eV": {"highest filled": -8.964, "lowest empty": 0.56}, "ωB97M-V_dipole_D": 16.49, "ωB97M-V_SMD_solvation_energy_kJ_per_mol": -373.8, "B3LYP-D4_zero_point_energy_kJ_per_mol": 608.2, "symmetry_number": 1, "searched": {"relaxations by the learned potential": 528, "constitutions ranked by DFT": 64, "forms that DFT began to relax": 18}, "other_forms": [{"form": "[Ni(C₅H₁₀NO₂S)(H₂O)₄]⁺", "spin": "triplet", "shape": "octahedral", "donors": {"amine N of C₅H₁₀NO₂S": 1, "thioether S of C₅H₁₀NO₂S": 1, "H₂O": 4}, "free_energy_above_it_with_no_outer_waters_kJ_per_mol": {"ωB97M-V": 33.7, "PBE0-D3(BJ)": 29.1, "r²SCAN-D4": 29.2, "LC-ωPBE-D3(BJ)": 34.7}}, {"form": "[Ni(C₅H₁₀NO₂S)(H₂O)₂]⁺", "spin": "triplet", "shape": "square pyramidal", "donors": {"amine N of C₅H₁₀NO₂S": 1, "thioether S of C₅H₁₀NO₂S": 1, "carboxyl O of C₅H₁₀NO₂S": 1, "H₂O": 2}, "free_energy_above_it_with_no_outer_waters_kJ_per_mol": {"ωB97M-V": 24.9, "PBE0-D3(BJ)": 16.4, "r²SCAN-D4": 21.8, "LC-ωPBE-D3(BJ)": 14.8}}], "B3LYP-D4_harmonic_wavenumbers_cm⁻¹": "73 78 93 109 115 119 131 134 151 156 164 175 179 181 200 218 245 254 277 282 321 332 342 376 430 445 468 481 513 547 569 579 614 635 651 716 724 781 845 870 909 956 982 1021 1028 1075 1115 1164 1194 1253 1305 1338 1346 1355 1369 1413 1417 1422 1428 1441 1576 1587 1592 1613 1631 3052 3056 3067 3086 3105 3126 3159 3172 3480 3549 3746 3752 3756 3819 3828 3830", "B3LYP-D4_atoms_Å": "Ni 0.000 0.000 0.000; N -1.789 -0.207 1.000; C -1.861 -1.610 1.463; C -2.426 -2.533 0.366; C -1.475 -2.930 -0.764; S -0.704 -1.587 -1.726; C -2.134 -0.829 -2.535; C -0.453 -2.079 1.875; O 0.529 -1.508 1.283; O -0.339 -3.002 2.700; H -2.635 0.043 0.483; H -1.751 0.423 1.805; H -2.520 -1.689 2.341; H -2.751 -3.469 0.846; H -3.335 -2.064 -0.042; H -2.002 -3.571 -1.487; H -0.621 -3.509 -0.382; H -2.640 -1.584 -3.153; H -2.832 -0.404 -1.803; H -1.746 -0.029 -3.179; O -0.526 1.713 -1.124; O 0.684 1.401 1.480; O 1.916 0.128 -0.907; H 2.486 0.773 -0.457; H -1.478 1.834 -1.266; H 1.029 2.228 1.106; H -0.126 1.780 -2.006; H 1.406 1.047 2.025; H 2.419 -0.702 -0.890", "its_clusters_with_outer_waters": [{"hydrogen_bonds_given_to_the_outer_waters": 7, "hydrogen_bonds_taken_from_them": 6, "ωB97M-V_charge_on_them_e": 0.1, "B3LYP-D4_bonds_to_the_centre_Å": {"carboxyl O of C₅H₁₀NO₂S": [2.067], "amine N of C₅H₁₀NO₂S": [2.074], "thioether S of C₅H₁₀NO₂S": [2.487], "H₂O": [2.105, 2.106, 2.138]}, "ωB97M-V_chemical_potential_less_that_with_no_outer_waters_kJ_per_mol": -16.1}], "the_first_cluster's_B3LYP-D4_atoms_Å": "Ni 0.000 0.000 0.000; N -1.888 -0.668 0.538; C -1.740 -1.974 1.209; C -1.715 -3.134 0.194; C -0.411 -3.349 -0.573; S 0.232 -1.941 -1.537; C -1.019 -1.767 -2.832; C -0.440 -1.977 2.027; O 0.500 -1.230 1.584; O -0.340 -2.728 3.016; H -2.552 -0.730 -0.236; H -2.286 0.006 1.197; H -2.578 -2.149 1.900; H -1.917 -4.068 0.741; H -2.556 -2.995 -0.503; H -0.523 -4.186 -1.277; H 0.415 -3.608 0.107; H -1.095 -2.712 -3.388; H -1.990 -1.493 -2.403; H -0.673 -0.969 -3.500; O -0.650 1.298 -1.525; O -0.035 1.589 1.430; O 1.960 0.543 -0.546; H 2.300 1.397 -0.188; H -1.612 1.189 -1.755; H -0.092 2.462 0.979; H -0.103 1.219 -2.341; H 0.796 1.604 1.983; H 2.671 -0.115 -0.308; O -3.321 2.953 0.374; H -2.469 3.391 0.169; H -3.136 2.472 1.214; O 5.582 1.084 -0.031; H 5.090 0.229 -0.032; H 5.954 1.166 -0.922; O 1.434 0.906 -3.241; H 1.850 0.802 -2.355; H 1.842 1.697 -3.624; O 3.946 -1.114 0.169; H 3.696 -1.277 1.111; H 3.803 -1.952 -0.330; O 1.983 -3.019 4.473; H 1.154 -2.939 3.937; H 2.284 -3.929 4.335; O -0.639 3.685 -0.227; H -0.560 2.961 -0.892; H -0.118 4.430 -0.562; O -2.491 1.527 2.625; H -2.576 1.875 3.525; H -1.535 1.595 2.393; O -3.313 1.128 -1.666; H -3.417 1.790 -0.933; H -3.783 1.509 -2.424; O 3.315 -3.300 -1.401; H 2.495 -2.975 -1.815; H 3.925 -3.442 -2.142; O 2.264 1.664 2.837; H 2.781 2.058 2.099; H 2.581 0.735 2.899; O 2.912 -1.069 2.691; H 2.875 -1.736 3.411; H 2.005 -1.149 2.290; O 3.403 2.624 0.500; H 4.267 2.193 0.273; H 3.474 3.551 0.228"}], "run_times": ["a search by a learned potential (OrbMol-v2, with a cheap continuum), with single points by B3LYP-D4 in C-PCM water in PySCF, 2 runs (3 to 19 atoms): 18 to 114 s each on 8 vCPUs (AMD EPYC, Intel Xeon).", "relaxation of the likeliest forms by B3LYP-D4 in C-PCM water, in PySCF, 2 runs (19 atoms): 481 to 594 s each on 8 vCPUs (AMD EPYC).", "a search by a learned potential (OrbMol-v2, with a cheap continuum), with single points and forces by B3LYP-D4 in C-PCM water in PySCF (19 atoms): 189 s on 8 vCPUs (AMD EPYC).", "relaxation of the likeliest forms by B3LYP-D4 in C-PCM water, in PySCF (3 atoms): 17 s on 4 vCPUs (AMD EPYC).", "vibrations by B3LYP-D4 in C-PCM water, in PySCF (3 atoms): 5 s on 4 vCPUs (AMD EPYC).", "def2-TZVPD single points in PySCF, in four functionals in SMD water, and in ωB97M-V also in C-PCM and a vacuum, 13 runs (3 to 26 atoms): 11 to 1,876 s each on 4 vCPUs (AMD EPYC, Intel Xeon).", "vibrations by B3LYP-D4 in C-PCM water, in PySCF, 3 runs (19 to 26 atoms): 257 to 1,914 s each on 16 vCPUs (AMD EPYC, Intel Xeon).", "a search of outer waters by a learned potential (OrbMol-v2, with a cheap continuum), 7 runs (55 to 65 atoms): 582 to 1,822 s each on 32 vCPUs (AMD EPYC, Intel Xeon).", "relaxation with outer waters by B3LYP-D4 in C-PCM water, in PySCF, 6 runs (55 atoms): 592 to 1,260 s each on 16 vCPUs (AMD EPYC, Intel Xeon).", "vibrations with outer waters by B3LYP-D4 in C-PCM water, in PySCF, 21 runs (55 to 65 atoms): 1,527 to 4,774 s each on 32 vCPUs (AMD EPYC, Intel Xeon).", "def2-TZVPD single points in PySCF, in three functionals in SMD water, 6 runs (55 atoms): 1,135 to 1,486 s each on 16 vCPUs (AMD EPYC, Intel Xeon).", "a search by a learned potential (OrbMol-v2, with a cheap continuum), with single points by B3LYP-D4 in C-PCM water in PySCF (19 atoms): 144 s on 16 vCPUs (AMD EPYC).", "a search by a learned potential (OrbMol-v2, with a cheap continuum), with single points and forces by B3LYP-D4 in C-PCM water in PySCF, 2 runs (35 atoms): 2,157 to 2,287 s each on 16 vCPUs (AMD EPYC).", "relaxation of the likeliest forms by B3LYP-D4 in C-PCM water, in PySCF, 2 runs (32 atoms): 1,510 to 2,404 s each on 16 vCPUs (AMD EPYC).", "def2-TZVPD single points in PySCF, in four functionals in SMD water, and in ωB97M-V also in C-PCM and a vacuum, 3 runs (29 to 32 atoms): 1,301 to 1,748 s each on 8 vCPUs (AMD EPYC, Intel Xeon).", "vibrations by B3LYP-D4 in C-PCM water, in PySCF, 2 runs (29 to 32 atoms): 975 to 1,423 s each on 32 vCPUs (AMD EPYC, Intel Xeon).", "relaxation with outer waters by B3LYP-D4 in C-PCM water, in PySCF (65 atoms): 1,303 s on 32 vCPUs (Intel Xeon).", "def2-TZVPD single points in PySCF, in three functionals in SMD water (65 atoms): 1,409 s on 32 vCPUs (AMD EPYC)."]}